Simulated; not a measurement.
{"film": "amorphous In–Ga–Zn oxide (In:Ga:Zn = 1:3:6)", "defect": "one H in an oxygen vacancy", "method": "Plane-wave PAW DFT in VASP 6.6.1, with the potentials In_d, Ga_d_GW, Zn, O and H, at 450 eV, in a periodic amorphous cell of about 72 metal atoms, made self-consistent at the one k-point (¼, ¼, ¼). Each run begins with a rough one in PBEsol, which in a charged cell gives a BRMIX warning, as it starts from neutral atoms. Every run is a single point at a structure that r²SCAN relaxed in our DFT code, in a cell that a learned potential had quenched. A defect's structure is a minimum from a search about one site. It needn't be the lowest there, nor its charge the stable one. The cell has one defect for about 100 O, and a uniform background cancels any charge. Its O are matched to the perfect film's by the least movement, which also names any vacant site, and a distance from the defect is from the nearest of that site and its H. r²SCAN and LAK are meta-GGAs, and HSE06 is a screened hybrid. A hyperfine coupling, as ESR or ENDOR sees it, is between the cell's one unpaired electron and a nucleus, with the atoms at rest, scalar relativity and no spin–orbit coupling. It has an isotropic (Fermi contact) part and a dipolar one, and its principal values include both. The core's polarisation is included for O, and left out for the metals. The nuclear g-factors are 5.586 for ¹H, −0.758 for ¹⁷O, 1.231 for ¹¹⁵In, 1.344 for ⁶⁹Ga and 0.350 for ⁶⁷Zn, from PySCF's table. An atom's spin is that within its own sphere, so the atoms' spins add up to less than one, and H's small sphere holds only about 37% of a neutral H atom's. The spread is the share of the atoms over which the spin lies, by the participation ratio of their spins' sizes. The pattern's standard deviation is that in field of all the ESR lines together, resolved splittings included, from the couplings of all the cell's In, Ga and H, taken as those isotopes, over all directions, at a g of 2 and in a much greater field. It isn't one line's width, and where one nucleus gives most of it, ESR may see separate lines. In, Ga and Zn count as bonded to O within 2.65, 2.35 and 2.5 Å, and to H within 2.45, 2.2 and 2.25, and H to O within 1.3.", "film's_making": "The film is modelled by 8 cubic, periodic and stoichiometric cells of 154 atoms, with no surface and no hydrogen of their own. A learned potential cooled each from a melt, at 10 K/ps from 1,900 to 700 K, at no pressure. r²SCAN relaxed the cells to zero pressure, though a cube keeps a shear stress of about 1 GPa, and aged them: it put a vacancy (neutral, and +2) or a proton at each O, or a hydride beside each metal atom, relaxed, undid that and relaxed again, and kept any form that was over 0.04 eV lower with no O–O or metal–metal bond. A wider search can still find lower ones. A sputtered or ALD film isn't made so, and its structure may differ.", "known_errors": "Such a form is almost never the stable one, and many sites have none. Of about 2,100, 99% lay over the mean of the two neighbouring charges in HSE06, and a neutral H atom by 1.7 to 3.2 eV. In eight small radicals in r²SCAN, each element's largest principal values were on average within 3% of those of PySCF with all electrons. In another, whose spin lies in a p orbital of O, r²SCAN's isotropic part there was 50% too large, and HSE06's 4%. At a Zn with spin in its d shell, the core's term that is left out can exceed the isotropic coupling. In six defects' cells in r²SCAN, four k-points moved the largest isotropic coupling by at most 3%, though in three the gap closed, so a larger cell, which wasn't tried, might not hold the electron so. LAK's and HSE06's values are at r²SCAN's structure, and would differ at their own. No second code has repeated a film.", "lab_check": "Against the largest principal values at ten nuclei, of interstitial Zn in ZnSe, H in CaF₂, muonium in MgO and the radicals ZnH, GaO and InO, HSE06's median miss was 5%, with eight within 30%, which passes our bars of 15% and three quarters. r²SCAN's was 5%, and LAK's 6%. But the only Ga and In among them, in GaO and InO, were 46 and 68% too small in HSE06, 30 and 44% in r²SCAN, and 10 and 12% in LAK. We found no measured coupling of a vacancy, or in a film.", "series": "Hyperfine couplings: single H atoms in oxygen vacancies in amorphous In–Ga–Zn oxide (In:Ga:Zn = 1:3:6)", "cell": {"name": "cell 5, site 100", "atoms_with_no_defect": "In7 Ga21 Zn42 O84", "side_Å": 12.36, "film's_density_g/cm³": 5.44}, "charge": "0", "hydrogen_is": "H on metal", "metals_about_the_vacant_site_in_the_perfect_film": "GaZn3", "atoms_within_4_Å_of_the_defect_or_described_below,_by_their_numbers_in_this_cell,_xyz_in_Å": "the vacant site: -0.01 -0.38 0.56; H 153: 0.00 0.00 0.00; Zn 32: -0.13 -1.80 0.22; Ga 27: 1.24 0.26 -1.00; O 130: -0.66 -0.77 2.09; O 78: 1.78 -1.64 -0.56; O 80: 1.12 2.22 -0.18; Zn 57: 1.28 -1.19 2.61; O 139: 0.34 0.38 -2.62; O 136: -1.92 1.90 -0.72; O 90: -1.05 -2.28 -1.40; O 95: 2.35 0.42 2.02; Ga 16: 1.69 2.09 1.60; Ga 18: -0.59 3.05 -0.39; Zn 49: -0.90 0.78 3.35; O 124: -0.97 -3.32 1.27; Ga 21: -1.53 -2.29 2.71; O 149: 3.13 0.51 -1.22; Zn 59: -3.17 1.26 0.61; Zn 34: -2.86 -1.59 -1.19; O 116: 0.22 2.42 2.77; Zn 43: -2.23 1.31 -2.50; Zn 31: -0.68 -1.37 -3.33; O 140: 1.57 -3.12 2.43; O 127: -3.68 -0.74 0.42; O 146: -2.42 -0.54 -2.83; O 113: -2.55 1.73 2.40; O 84: 0.67 -0.39 4.32; Ga 10: -3.84 -1.11 2.37; Zn 47: 5.60 -2.01 1.91; Ga 25: 0.16 -1.78 5.44; O 144: -3.34 -0.81 4.60", "about_this_form": ["A wider search in r²SCAN has since found a lower form at this site and charge."], "electrons": "one more than O²⁻, OH⁻, H⁻ and H₂ need", "energy_over_the_mean_of_the_two_neighbouring_charges'_forms_in_HSE06_in_dft,_which_is_positive_if_this_form_is_never_the_stable_one_eV": 2.14, "spin's_spread": {"r²SCAN": 0.054, "LAK": 0.053, "HSE06": 0.049}, "atom_with_the_most_spin_in_its_sphere": {"r²SCAN": "Ga 21", "LAK": "Ga 21", "HSE06": "Ga 21"}, "nuclei,_which_are_any_H_and_the_atoms_with_the_most_spin_or_contact_density": [{"nucleus": "¹H of atom 153", "neighbours_(and_how_many_O_each_metal_has)": "Ga at 1.61 Å (4 O), Zn at 1.81 Å (4 O); nearest O at 2.32 and 2.48 Å", "spin_in_s,_p_and_d": {"r²SCAN": "0.002 0.000 0.000", "LAK": "0.002 0.000 0.000", "HSE06": "0.002 0.000 0.000"}, "isotropic_coupling_MHz": {"r²SCAN": 9.3, "LAK": 7.4, "HSE06": 7.3}, "principal_values_MHz": {"r²SCAN": [8.0, 8.5, 11.4], "LAK": [6.1, 6.5, 9.5], "HSE06": [6.0, 6.5, 9.5]}}, {"nucleus": "⁶⁹Ga of atom 21", "neighbours": "O at 1.84, 1.86 and 1.86 Å; nearest metal Ga at 2.61 Å", "from_the_defect_Å": 3.25, "in_the_perfect_film": "O at 1.83, 1.84, 1.85 and 1.89 Å; nearest metal Ga at 2.96 Å", "moved_from_there_Å": 0.63, "spin_in_s,_p_and_d": {"r²SCAN": "0.054 0.093 0.015", "LAK": "0.056 0.095 0.014", "HSE06": "0.057 0.099 0.016"}, "isotropic_coupling_MHz": {"r²SCAN": 1009, "LAK": 1037, "HSE06": 1046}, "principal_values_MHz": {"r²SCAN": [942, 948, 1137], "LAK": [965, 971, 1175], "HSE06": [975, 981, 1182]}}, {"nucleus": "⁶⁹Ga of atom 10", "neighbours": "O at 1.85, 1.87, 1.99 and 2.30 Å; nearest metal Ga at 2.61 Å", "from_the_defect_Å": 4.3, "in_the_perfect_film": "O at 1.82, 1.86, 1.87 and 1.88 Å; nearest metal Zn at 2.98 Å", "moved_from_there_Å": 0.34, "spin_in_s,_p_and_d": {"r²SCAN": "0.063 0.070 0.012", "LAK": "0.066 0.073 0.011", "HSE06": "0.070 0.077 0.013"}, "isotropic_coupling_MHz": {"r²SCAN": 1211, "LAK": 1246, "HSE06": 1320}, "principal_values_MHz": {"r²SCAN": [1160, 1162, 1310], "LAK": [1190, 1193, 1356], "HSE06": [1265, 1267, 1427]}}, {"nucleus": "¹⁷O of atom 144", "neighbours_(and_how_many_O_each_metal_has)": "Ga at 1.88 Å (4 O), Ga at 1.89 Å (4 O), Ga at 2.30 Å (4 O)", "from_the_defect_Å": 5.26, "in_the_perfect_film": "Ga at 1.85 Å (4 O), Ga at 1.86 Å (4 O), Zn at 2.13 Å (5 O)", "moved_from_there_Å": 0.92, "spin_in_s,_p_and_d": {"r²SCAN": "0.009 0.086 0.000", "LAK": "0.009 0.087 0.000", "HSE06": "0.009 0.084 0.000"}, "isotropic_coupling_MHz": {"r²SCAN": -73, "LAK": -79, "HSE06": -74}, "principal_values_MHz": {"r²SCAN": [-57, -57, -106], "LAK": [-64, -64, -110], "HSE06": [-58, -58, -107]}}, {"nucleus": "¹⁷O of atom 130", "neighbours_(and_how_many_O_each_metal_has)": "Ga at 1.86 Å (3 O), Zn at 2.01 Å (5 O), Zn at 2.05 Å (4 O), Zn at 2.20 Å (4 O)", "from_the_defect_Å": 1.71, "in_the_perfect_film": "Ga at 1.82 Å (4 O), Ga at 1.84 Å (4 O), Zn at 2.10 Å (5 O)", "moved_from_there_Å": 1.7, "spin_in_s,_p_and_d": {"r²SCAN": "0.004 0.084 0.000", "LAK": "0.004 0.084 0.000", "HSE06": "0.004 0.083 0.000"}, "isotropic_coupling_MHz": {"r²SCAN": -32.1, "LAK": -37.0, "HSE06": -31.2}, "principal_values_MHz": {"r²SCAN": [-15.3, -15.6, -65.4], "LAK": [-21.2, -21.6, -68.2], "HSE06": [-14.6, -14.9, -64.3]}}, {"nucleus": "⁶⁷Zn of atom 47", "neighbours": "O at 1.89, 1.95, 1.97 and 1.99 Å; nearest metal In at 2.88 Å", "from_the_defect_Å": 6.0, "in_the_perfect_film": "O at 1.88, 1.93, 1.95 and 2.00 Å; nearest metal In at 2.83 Å", "moved_from_there_Å": 0.07, "spin_in_s,_p_and_d": {"r²SCAN": "0.002 0.003 0.002", "LAK": "0.002 0.003 0.002", "HSE06": "0.002 0.003 0.001"}, "isotropic_coupling_MHz": {"r²SCAN": 10.0, "LAK": 9.8, "HSE06": 8.9}, "principal_values_MHz": {"r²SCAN": [9.0, 9.3, 11.5], "LAK": [8.9, 9.2, 11.4], "HSE06": [8.1, 8.3, 10.2]}}, {"nucleus": "⁶⁹Ga of atom 25", "neighbours": "O at 1.85, 1.86, 1.88 and 1.89 Å; nearest metal Ga at 2.95 Å", "from_the_defect_Å": 5.09, "in_the_perfect_film": "O at 1.83, 1.85, 1.90 and 1.91 Å; nearest metal Zn at 2.93 Å", "moved_from_there_Å": 0.11, "spin_in_s,_p_and_d": {"r²SCAN": "0.001 0.000 0.001", "LAK": "0.001 0.001 0.001", "HSE06": "0.001 0.001 0.001"}, "isotropic_coupling_MHz": {"r²SCAN": 22.3, "LAK": 19.5, "HSE06": 19.8}, "principal_values_MHz": {"r²SCAN": [21.2, 21.8, 24.0], "LAK": [18.3, 18.8, 21.4], "HSE06": [18.8, 19.3, 21.3]}}], "ESR_pattern's_standard_deviation_mT": {"whole": {"r²SCAN": 63.1, "LAK": 65.0, "HSE06": 67.5}, "without_the_nucleus_that_adds_most": {"r²SCAN": 40.5, "LAK": 41.6, "HSE06": 42.0}}, "run_times": ["r²SCAN single point with spin, and hyperfine couplings, in VASP (154 atoms): 1,208 s on 16 vCPUs (Intel Xeon).", "LAK single point with spin, and hyperfine couplings, in VASP (154 atoms): 2,280 s on 16 vCPUs (AMD EPYC).", "HSE06 single point with spin, and hyperfine couplings, in VASP (154 atoms): 3,279 s on 32 vCPUs (AMD EPYC)."]}